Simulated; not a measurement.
{"title": "Co-reactant's ligand exchange, on hydroxylated bixbyite In₂O₃(111), with 3.4 bridging OH per nm²: first SnMe(NMe₂)₃ binds at O–H and loses NMe₂ as HNMe₂; and in this step H₂O replaces the grafted group's NMe₂ with OH, releasing HNMe₂", "sort": "co-reactant's ligand exchange", "process": "Steps of this sort occur in a co-reactant's half-cycle of atomic layer deposition. These molecules and this surface are one of many combinations that were calculated for comparison, and need not be a working process.", "equation": "O–SnMe(NMe₂)₂* + H₂O → O–SnMe(NMe₂)(OH)* + HNMe₂", "notation": "A star marks what is bound to the surface. The atoms before a grafted atom count the surface's hydrogens that its ligands have taken, and it may be bonded to more. Me is methyl and NMe₂ is dimethylamido.", "surface": "hydroxylated bixbyite In₂O₃(111), with 3.4 bridging OH per nm², carrying the product of O–H* + SnMe(NMe₂)₃ → O–SnMe(NMe₂)₂* + HNMe₂. Its Sn atom is bonded to one O of the face's own", "molecules": ["SnMe(NMe₂)₃, tris(dimethylamido)(methyl)tin", "H₂O, water", "HNMe₂, dimethylamine"], "series": [{"series": "on several surfaces: first SnMe(NMe₂)₃ binds at X–H and loses NMe₂ as HNMe₂; and in this step H₂O replaces the grafted group's NMe₂ with OH, releasing HNMe₂", "what_changes": "the surface", "here": "hydroxylated bixbyite In₂O₃(111), with 3.4 bridging OH per nm²"}, {"series": "on hydroxylated bixbyite In₂O₃(111), with 3.4 bridging OH per nm²: first a precursor of Sn binds at O–H and loses NMe₂ as HNMe₂; and in this step H₂O replaces the grafted group's NMe₂ with OH, releasing HNMe₂", "what_changes": "the rest of the precursor", "here": "SnMe(NMe₂)₃"}], "method": {"slab": "The slab was cut from the bulk crystal, with 3 trilayers, of which the lowest is held. Water was split on it, at places that were sought with the learned potential PET-MAD and ranked in r²SCAN+rVV10. Its back has the same ending, which is held too. The cell has r²SCAN+rVV10's own lattice constants. For this record DFT relaxed all but the 49 held atoms of the slab's 160 (In₄₈SnC₅H₂₆N₂O₇₈), in a periodic cell of 14.32 by 14.32 Å at 120° (1.78 nm²) that is 27.5 Å high.", "dft": "Plane-wave PAW DFT in our DFT code, with a cutoff of 540 eV (around which the plane waves fade out), the Γ point alone, Gaussian smearing of 0.01 eV and a dipole correction. Each gas is one molecule in a box, at the same cutoff. Structures were converged on r²SCAN+rVV10's own forces, to 0.03 eV/Å unless a doubt says otherwise, by our optimiser, in which a learned potential only chooses the next point. Each energy is then a single point with a search for lower electronic states, magnetic ones included. The values in HSE06-D3(BJ), rev-vdW-DF2, RPBE and ωB97M-V are such single points on r²SCAN+rVV10's structures, and not those methods' own minima or saddles. RPBE has no dispersion term, so can put a state that dispersion binds, as it does a large adsorbed molecule, far too high.", "search": "Paths were searched with the potential PET-MAD (PET-MAD-S 1.6, learned from r²SCAN without spin), with D3(BJ) added. From 4 choices of reacting atoms it relaxed 192 poses with the bonds half made, tried to climb from 22 of them to saddles, and drove the bonds from 20 other starts, and found 25 paths, repeats included. The choices were of these sorts: at the grafted Sn, with the molecule's hydrogen going straight to the NMe₂; at the grafted Sn, with the molecule's proton passed on by an OH bonded to three In; at the grafted Sn, with the molecule's proton passed on by an OH bonded to two In. A second learned potential made 143 further searches for saddles and relaxed 200 poses of the adsorbed gas. The path that is given began as the second potential's proposal. 7 of the lowest paths were then tried in DFT. The record gives one that runs downhill from the gas if there is one, and otherwise the lowest, preferring those without side reactions. Each saddle has a negative curvature in DFT, and was followed down on both sides. A lower path, or another reaction altogether, may exist. Any barrier between the gas and the path's start wasn't searched for in DFT.", "zero_point_terms": "They are harmonic, from the vibrations of 15 atoms at and around the reacting bonds, with all the others held. Each is for r²SCAN+rVV10's own states, and needn't suit a method whose value is between others. None is given for a value whose free molecule isn't wholly among those atoms.", "warnings": "The optimiser's points go through the program's interface for dynamics, which can warn of a trajectory's energy whenever the search jumps to an unrelated structure. A real change of electronic state at a given structure shows against its single point, and is then listed as a doubt."}, "known_errors": ["This sort of step missed our check against measurements. Against 4 measured apparent activation energies, of silanes with silica's OH and of water with Al–CH₃, with zero-point terms added, r²SCAN+rVV10 was off by 0.27 eV on average (31% of their mean size), and too low in 2. On the same structures the error was 0.26 eV (30%) in HSE06-D3(BJ), 0.28 eV (33%) in rev-vdW-DF2, 0.48 eV (56%) in RPBE. Of 5 differences over 0.3 eV between those cases, r²SCAN+rVV10 had the right sign in 3, and was off by 0.45 eV (55%) on average. One reference was measured in supercritical CO₂, and one is our slope through two measured rates. No barrier of a metal precursor, or on a nitride, was checked. As a rough test of energies, one molecule's ligand exchanges in r²SCAN+rVV10 released this share of a whole cycle's measured heat, which includes the film's condensation: 72% for Al₂O₃.", "In 97 random steps of this kind, searched with one potential, a second search with twice the tries found a path more than 0.1 eV lower, or one with no barrier, in 16, where barriers averaged 0.9 eV. Three slower ones hadn't ended, and neither search can find a mechanism that wasn't among its routes.", "On our structures, mostly of non-metals, VASP's single points repeated 133 of r²SCAN+rVV10's barriers to 0.008 eV on average (1% of their mean size), and 159 reaction energies to 0.012 eV (1%). A finer k-mesh moved such values by under 0.01 eV on average (under 1%), and by 0.17 eV at most.", "Energies are electronic ones, extrapolated to no smearing, with no zero-point, thermal or entropy terms and no spin–orbit coupling. They hold for this slab and coverage, and the slab's size wasn't varied for this case."], "doubts": ["Some of these results are doubtful; see the notes after them."], "reacting_bonds": {"site_and_mechanism": "at the grafted Sn, with the molecule's proton passed on by an OH bonded to three In", "bonds_to_form": ["Sn138–O161", "H162–O128", "H134–N144"], "bonds_to_break": ["O161–H162", "O128–H134"], "bonds_free_to_break_or_stay": ["Sn138–N144"]}, "outcome": "Two saddles were found on the path. The path's largest rise is from the adsorbed complex to the products apart.", "values": [{"quantity": "barrier", "definition": "The energy of saddle 2 less that of the adsorbed complex. It's the path's largest rise from a minimum to a later saddle. The path itself starts 0.21 eV above the latter, and no barrier between those two was calculated.", "eV": {"r²SCAN+rVV10": 0.52, "HSE06-D3(BJ)": 0.8, "rev-vdW-DF2": 0.41, "RPBE": 0.53, "ωB97M-V": 0.65}, "agreement": "The slab's 4 methods with dispersion span 0.39 eV, or 75% of r²SCAN+rVV10's value.", "zero_point_term_to_add_eV": {"r²SCAN+rVV10": 0.0}}, {"quantity": "saddle's energy from the gas", "definition": "The energy of saddle 2 less that of the reactants apart. It's negative where the saddle lies below the gas's level.", "eV": {"r²SCAN+rVV10": -0.4, "HSE06-D3(BJ)": -0.12, "rev-vdW-DF2": -0.32, "RPBE": 0.33, "ωB97M-V": -0.17}, "agreement": "The slab's 4 methods with dispersion agree on the sign, and span 0.28 eV, or 70% of r²SCAN+rVV10's value. RPBE, without dispersion, has the opposite sign to r²SCAN+rVV10.", "zero_point_term_to_add_eV": {"r²SCAN+rVV10": 0.1}}, {"quantity": "reverse barrier", "definition": "The energy of saddle 2 less that of the path's end. It's the largest such rise on the way back from the path's end.", "eV": {"r²SCAN+rVV10": 0.45, "HSE06-D3(BJ)": 0.52, "rev-vdW-DF2": 0.37, "RPBE": 0.55, "ωB97M-V": 0.6}, "agreement": "The slab's 4 methods with dispersion span 0.23 eV, or 51% of r²SCAN+rVV10's value.", "zero_point_term_to_add_eV": {"r²SCAN+rVV10": -0.07}}, {"quantity": "largest rise", "definition": "Each method's own largest rise from one state to a later one, between the reactants and the products, among the states that it calculated. In r²SCAN+rVV10 it's from the adsorbed complex to the products apart.", "eV": {"r²SCAN+rVV10": 0.56, "HSE06-D3(BJ)": 0.8, "rev-vdW-DF2": 0.43, "RPBE": 0.53, "ωB97M-V": 0.65}, "agreement": "The slab's 4 methods with dispersion span 0.37 eV, or 66% of r²SCAN+rVV10's value."}, {"quantity": "adsorption energy", "definition": "The energy of the adsorbed complex less that of the reactants apart. It's negative where the gas binds. The value includes a change of the surface's own, in which In110–O132 parted. Only places near the reacting sites were searched.", "eV": {"r²SCAN+rVV10": -0.93, "HSE06-D3(BJ)": -0.92, "rev-vdW-DF2": -0.73, "RPBE": -0.2, "ωB97M-V": -0.82}, "agreement": "The slab's 4 methods with dispersion agree on the sign, and span 0.20 eV, or 22% of r²SCAN+rVV10's value. RPBE, without dispersion, has the same sign as r²SCAN+rVV10.", "zero_point_term_to_add_eV": {"r²SCAN+rVV10": 0.1}}, {"quantity": "reaction energy", "definition": "The energy of the products apart less that of the reactants apart. It's negative where the step releases energy. The surface after was relaxed from this path's end, and may not be in its lowest form.", "eV": {"r²SCAN+rVV10": -0.37, "HSE06-D3(BJ)": -0.25, "rev-vdW-DF2": -0.3, "RPBE": -0.61, "ωB97M-V": -0.33}, "agreement": "The slab's 4 methods with dispersion agree on the sign, and span 0.12 eV, or 32% of r²SCAN+rVV10's value. RPBE, without dispersion, has the same sign as r²SCAN+rVV10."}, {"quantity": "reaction energy before anything leaves", "definition": "The energy of the path's end less that of the reactants apart.", "eV": {"r²SCAN+rVV10": -0.86, "HSE06-D3(BJ)": -0.64, "rev-vdW-DF2": -0.68, "RPBE": -0.23, "ωB97M-V": -0.77}, "agreement": "The slab's 4 methods with dispersion agree on the sign, and span 0.22 eV, or 26% of r²SCAN+rVV10's value. RPBE, without dispersion, has the same sign as r²SCAN+rVV10.", "zero_point_term_to_add_eV": {"r²SCAN+rVV10": 0.17}}, {"quantity": "desorption energy of what leaves", "definition": "The energy of the products apart less that of the path's end. It includes the surface's relaxation afterwards, and no barrier to it was searched for.", "eV": {"r²SCAN+rVV10": 0.49, "HSE06-D3(BJ)": 0.38, "rev-vdW-DF2": 0.38, "RPBE": -0.38, "ωB97M-V": 0.44}, "agreement": "The slab's 4 methods with dispersion agree on the sign, and span 0.11 eV, or 22% of r²SCAN+rVV10's value. RPBE, without dispersion, has the opposite sign to r²SCAN+rVV10."}], "rate_constants": {"about": "log₁₀ of rates in s⁻¹ over one saddle at one site, by harmonic transition-state theory. Each takes its method's energies, and r²SCAN+rVV10's quantum vibrations of the atoms that the zero-point terms cover, with those under 50 cm⁻¹ raised to that. The spread is that of the methods with dispersion. It isn't the whole error, since tunnelling, other paths, anharmonic motion and the other atoms' entropy are left out. None is given where a barrier is too low for the theory, or from a molecule that the method binds by under 3kT. They haven't been checked against measurements, and aren't rates of growth or etching.", "tables": [{"of": "From the gas over saddle 2. It's for a free site and an ideal gas at 1 Torr, and holds while adsorbed molecules mostly desorb again. None is given where they would mostly fill the site.", "rates": [{"celsius": 100, "log10_per_second": {"r²SCAN+rVV10": null, "HSE06-D3(BJ)": null, "rev-vdW-DF2": 4.9, "RPBE": -3.8, "ωB97M-V": 3.0}}, {"celsius": 200, "log10_per_second": {"r²SCAN+rVV10": 5.0, "HSE06-D3(BJ)": 2.0, "rev-vdW-DF2": 4.1, "RPBE": -2.7, "ωB97M-V": 2.6}, "spread_in_decades": 3.0}, {"celsius": 300, "log10_per_second": {"r²SCAN+rVV10": 4.4, "HSE06-D3(BJ)": 1.9, "rev-vdW-DF2": 3.6, "RPBE": -2.0, "ωB97M-V": 2.4}, "spread_in_decades": 2.5}, {"celsius": 400, "log10_per_second": {"r²SCAN+rVV10": 3.9, "HSE06-D3(BJ)": 1.8, "rev-vdW-DF2": 3.3, "RPBE": -1.5, "ωB97M-V": 2.2}, "spread_in_decades": 2.1}]}, {"of": "From the adsorbed complex over saddle 2. The molecule can desorb instead, so this doesn't rank gases by how readily they react.", "rates": [{"celsius": 100, "log10_per_second": {"r²SCAN+rVV10": 5.6, "HSE06-D3(BJ)": 2.0, "rev-vdW-DF2": 7.2, "RPBE": 5.6, "ωB97M-V": 4.0}, "spread_in_decades": 5.2}, {"celsius": 200, "log10_per_second": {"r²SCAN+rVV10": 7.2, "HSE06-D3(BJ)": 4.3, "rev-vdW-DF2": 8.4, "RPBE": null, "ωB97M-V": 5.9}, "spread_in_decades": 4.1}, {"celsius": 300, "log10_per_second": {"r²SCAN+rVV10": 8.2, "HSE06-D3(BJ)": 5.8, "rev-vdW-DF2": 9.2, "RPBE": null, "ωB97M-V": 7.1}, "spread_in_decades": 3.4}, {"celsius": 400, "log10_per_second": {"r²SCAN+rVV10": 8.9, "HSE06-D3(BJ)": 6.8, "rev-vdW-DF2": 9.7, "RPBE": null, "ωB97M-V": 7.9}, "spread_in_decades": 2.9}]}, {"of": "Backwards from the path's end over saddle 2. The molecule can desorb instead, so this doesn't rank gases by how readily they react.", "rates": [{"celsius": 100, "log10_per_second": {"r²SCAN+rVV10": 7.4, "HSE06-D3(BJ)": 6.5, "rev-vdW-DF2": 8.6, "RPBE": null, "ωB97M-V": 5.4}, "spread_in_decades": 3.2}, {"celsius": 200, "log10_per_second": {"r²SCAN+rVV10": 8.4, "HSE06-D3(BJ)": 7.8, "rev-vdW-DF2": 9.4, "RPBE": null, "ωB97M-V": 6.9}, "spread_in_decades": 2.5}, {"celsius": 300, "log10_per_second": {"r²SCAN+rVV10": 9.1, "HSE06-D3(BJ)": 8.6, "rev-vdW-DF2": 9.9, "RPBE": null, "ωB97M-V": 7.9}, "spread_in_decades": 2.0}, {"celsius": 400, "log10_per_second": {"r²SCAN+rVV10": 9.6, "HSE06-D3(BJ)": 9.2, "rev-vdW-DF2": 10.3, "RPBE": null, "ωB97M-V": 8.6}, "spread_in_decades": 1.7}]}]}, "notes": ["A separate search over sites and conformers found no product of this equation alone that lies more than 0.05 eV below this path's."], "states": {"about": "All of these are r²SCAN+rVV10's, unless a key names another method. An atom's number is its place in the cell, and a bonded neighbour is any atom within about 1.3 times the sum of the covalent radii, which at a saddle can be a mere contact. Energies count from the surface before the step, with any arriving gas far away. An imaginary wavenumber is from DFT's curvature along a direction that the optimiser's model gave, so its size is a lower limit. Stiff vibrations are the harmonic ones above 1300 cm⁻¹, of the atoms around the reacting bonds alone. A slab's gap and edges are those of the whole thin slab at its k-points, surface states and underside included, so they aren't the material's own. Where a molecule has no bound empty level, its LUMO is a state of its box. The dipole is the whole cell's, and is positive where its positive end is on top.", "in_order": [{"state": "the surface before the step", "is": "a minimum", "lengths_Å": {"H134–N144": 1.76, "O128–H134": 1.0, "Sn138–N144": 2.09}, "stiff_vibrations_per_cm": [3063], "bonded_neighbours_Å": {"O128": "H134 1.00, In108 2.25, In115 2.28, In105 2.39", "H134": "O128 1.00", "Sn138": "O130 1.93, N144 2.09, N153 2.11, C139 2.14", "N144": "C145 1.46, C143 1.47, Sn138 2.09"}, "bader_charges_e": {"O128": -1.3, "H134": 0.6, "Sn138": 2.02, "N144": -1.21}, "gap_eV": {"r²SCAN+rVV10": 1.8, "HSE06-D3(BJ)": 2.77}, "band_edges_from_the_vacuum_eV": {"r²SCAN+rVV10": {"highest_filled": -5.22, "lowest_empty": -3.42}, "HSE06-D3(BJ)": {"highest_filled": -5.89, "lowest_empty": -3.12}}, "dipole_e_Å": 0.57}, {"state": "the arriving gas", "is": "a molecule of H₂O", "lengths_Å": {"O161–H162": 0.96}, "stiff_vibrations_per_cm": [1642, 3811, 3913], "bonded_neighbours_Å": {"O161": "H162 0.96, H163 0.96", "H162": "O161 0.96"}, "bader_charges_e": {"O161": -1.13, "H162": 0.57}, "homo_lumo_gap_eV": {"r²SCAN+rVV10": 7.22, "HSE06-D3(BJ)": 7.97}}, {"state": "the adsorbed complex", "is": "a minimum off the path, the lowest that was found with the gas whole, which may lie at another site", "energy_eV": -0.93, "lengths_Å": {"O161–H162": 1.05, "O161–In110": 2.25, "H162–O132": 1.45}, "stiff_vibrations_per_cm": [1660, 2190, 2959, 3621], "bonded_neighbours_Å": {"In110": "O119 2.10, O94 2.15, O85 2.18, O161 2.25, O121 2.26, O101 2.28", "O132": "H137 0.96, In117 2.14", "O161": "H163 0.97, H162 1.05, In110 2.25", "H162": "O161 1.05"}, "bader_charges_e": {"In110": 1.96, "O132": -1.23, "O161": -1.25, "H162": 0.65, "sum over the atoms from the gas": -0.01}, "gap_eV": {"r²SCAN+rVV10": 1.83, "HSE06-D3(BJ)": 2.79}, "dipole_e_Å": 0.38, "other_bonds_since_the_reactants": "In110–O161 formed, and In110–O132 parted"}, {"state": "the path's start", "is": "a minimum", "energy_eV": -0.72, "lengths_Å": {"Sn138–O161": 4.46, "H162–O128": 2.73, "H134–N144": 1.92, "O161–H162": 0.96, "O128–H134": 0.98, "Sn138–N144": 2.09}}, {"state": "saddle 1", "is": "a saddle", "energy_eV": -0.51, "lengths_Å": {"Sn138–O161": 4.19, "H162–O128": 2.07, "H134–N144": 1.21, "O161–H162": 0.97, "O128–H134": 1.32, "Sn138–N144": 2.16}, "angles_deg": {"H162–O161–Sn138": 60, "N144–Sn138–O161": 56, "O161–H162–O128": 167, "H134–O128–H162": 74, "O128–H134–N144": 175, "Sn138–N144–H134": 104}, "imaginary_wavenumber_per_cm": 477, "stiff_vibrations_per_cm": [1477, 1573, 1695, 3216, 3622], "bonded_neighbours_Å": {"O128": "In108 2.22, In115 2.25, In105 2.41", "H134": "N144 1.21", "Sn138": "O130 1.92, N153 2.11, N144 2.16, C139 2.14", "N144": "H134 1.21, C145 1.48, C143 1.48, Sn138 2.16", "O161": "H162 0.97, H163 0.99", "H162": "O161 0.97"}, "bader_charges_e": {"O128": -1.3, "H134": 0.55, "Sn138": 2.01, "N144": -1.2, "O161": -1.23, "H162": 0.57}, "gap_eV": {"r²SCAN+rVV10": 1.81, "HSE06-D3(BJ)": 2.78}, "dipole_e_Å": 0.55}, {"state": "intermediate 1", "is": "a minimum", "energy_eV": -0.52, "lengths_Å": {"Sn138–O161": 4.13, "H162–O128": 1.97, "H134–N144": 1.1, "O161–H162": 0.98, "O128–H134": 1.52, "Sn138–N144": 2.19}}, {"state": "saddle 2", "is": "a saddle", "energy_eV": -0.4, "lengths_Å": {"Sn138–O161": 2.34, "H162–O128": 1.39, "H134–N144": 1.04, "O161–H162": 1.1, "O128–H134": 1.88, "Sn138–N144": 2.29}, "angles_deg": {"H162–O161–Sn138": 97, "N144–Sn138–O161": 72, "O161–H162–O128": 165, "H134–O128–H162": 68, "O128–H134–N144": 154, "Sn138–N144–H134": 98}, "imaginary_wavenumber_per_cm": 161, "stiff_vibrations_per_cm": [1312, 1511, 1582, 1716, 3088, 3524], "bonded_neighbours_Å": {"O128": "In108 2.19, In115 2.30, In105 2.41", "H134": "N144 1.04", "Sn138": "O130 1.94, O161 2.34, C139 2.14, N153 2.19, N144 2.29", "N144": "H134 1.04, C145 1.48, C143 1.48, Sn138 2.29", "O161": "H163 0.98, H162 1.10, Sn138 2.34", "H162": "O161 1.10"}, "bader_charges_e": {"O128": -1.31, "H134": 0.46, "Sn138": 2.08, "N144": -1.14, "O161": -1.27, "H162": 0.62}, "gap_eV": {"r²SCAN+rVV10": 1.79, "HSE06-D3(BJ)": 2.76}, "dipole_e_Å": 0.72}, {"state": "the path's end", "is": "a minimum", "energy_eV": -0.86, "lengths_Å": {"Sn138–O161": 2.07, "H162–O128": 0.98, "H134–N144": 1.02, "O161–H162": 1.84, "O128–H134": 3.79, "Sn138–N144": 2.42}, "stiff_vibrations_per_cm": [1472, 3430, 3468, 3737], "bonded_neighbours_Å": {"O128": "H162 0.98, In108 2.23, In115 2.30, In105 2.45", "H134": "N144 1.02", "Sn138": "O130 1.97, O161 2.07, C139 2.15, N153 2.18, N144 2.42", "N144": "H134 1.02, C145 1.47, C143 1.48, Sn138 2.42", "O161": "H163 0.97, Sn138 2.07", "H162": "O128 0.98"}, "bader_charges_e": {"O128": -1.3, "H134": 0.41, "Sn138": 2.13, "N144": -1.1, "O161": -1.25, "H162": 0.61}, "gap_eV": {"r²SCAN+rVV10": 1.8, "HSE06-D3(BJ)": 2.76}, "dipole_e_Å": 0.73}, {"state": "the surface after the step", "is": "a minimum", "lengths_Å": {"Sn138–O161": 1.99, "H162–O128": 0.97, "O161–H162": 1.94}, "stiff_vibrations_per_cm": [3504, 3584], "bonded_neighbours_Å": {"O128": "H162 0.97, In108 2.23, In115 2.28, In105 2.42", "Sn138": "O130 1.94, O161 1.99, N153 2.10, C139 2.13", "O161": "H163 0.98, Sn138 1.99", "H162": "O128 0.97"}, "bader_charges_e": {"O128": -1.29, "Sn138": 2.1, "O161": -1.25, "H162": 0.61}, "gap_eV": {"r²SCAN+rVV10": 1.8, "HSE06-D3(BJ)": 2.77}, "band_edges_from_the_vacuum_eV": {"r²SCAN+rVV10": {"highest_filled": -5.5, "lowest_empty": -3.7}, "HSE06-D3(BJ)": {"highest_filled": -6.18, "lowest_empty": -3.41}}, "dipole_e_Å": 0.29}, {"state": "the leaving gas", "is": "a molecule of C₂H₇N", "lengths_Å": {"H134–N144": 1.01}, "stiff_vibrations_per_cm": [1477, 3517], "bonded_neighbours_Å": {"H134": "N144 1.01", "N144": "H134 1.01, C145 1.45, C143 1.45"}, "bader_charges_e": {"H134": 0.34, "N144": -1.03}, "homo_lumo_gap_eV": {"r²SCAN+rVV10": 5.15, "HSE06-D3(BJ)": 5.6}}]}, "structures": {"about": "Positions in Å of the reacting groups and the atoms that hold them, with the vacuum along +z. The slab is periodic in its plane, so two bonded atoms may be printed a cell apart. The minima and saddles are r²SCAN+rVV10's.", "the path's start": "In105 5.37 9.42 14.09; In108 7.15 12.41 14.23; In115 3.70 12.56 14.40; O128 5.43 11.45 15.37; O130 2.01 12.02 15.76; H134 5.21 11.31 16.32; Sn138 2.18 10.84 17.28; C139 0.93 11.46 18.92; C143 4.85 9.44 17.80; N144 4.19 10.75 17.84; C145 4.42 11.39 19.13; H146 4.67 8.93 16.86; H147 4.54 8.78 18.62; H148 5.94 9.59 17.89; H149 3.94 12.37 19.18; H150 4.06 10.79 19.98; H151 5.49 11.54 19.28; N153 1.42 9.04 16.46; O161 5.14 14.17 17.31; H162 4.99 13.22 17.40; H163 4.51 14.45 16.60", "saddle 1": "In105 5.38 9.47 14.10; In108 7.11 12.38 14.28; In115 3.73 12.55 14.42; O128 5.43 11.48 15.42; O130 2.10 12.01 15.84; H134 4.99 10.97 16.56; Sn138 2.36 10.73 17.25; C139 1.52 11.21 19.16; C143 4.99 9.08 17.61; N144 4.49 10.47 17.54; C145 4.92 11.22 18.74; H146 4.70 8.53 16.72; H147 4.62 8.58 18.51; H148 6.08 9.10 17.65; H149 4.57 12.25 18.70; H150 4.56 10.73 19.65; H151 6.01 11.23 18.77; N153 1.44 9.01 16.46; O161 5.12 13.89 17.22; H162 5.32 13.07 16.75; H163 4.51 14.35 16.58", "saddle 2": "In105 5.39 9.46 14.09; In108 7.11 12.37 14.28; In115 3.73 12.55 14.33; O128 5.46 11.48 15.40; O130 2.08 11.95 15.71; H134 5.26 10.38 16.92; Sn138 2.68 10.90 17.22; C139 1.92 11.29 19.18; C143 4.94 8.49 17.63; N144 4.71 9.95 17.69; C145 5.20 10.46 18.99; H146 4.65 8.11 16.65; H147 4.36 8.00 18.42; H148 6.00 8.29 17.79; H149 5.11 11.54 19.03; H150 4.62 10.01 19.79; H151 6.25 10.18 19.12; N153 1.58 9.17 16.48; O161 4.29 12.60 17.26; H162 4.94 12.18 16.49; H163 3.94 13.42 16.86", "the path's end": "In105 5.38 9.40 14.09; In108 7.15 12.40 14.21; In115 3.69 12.56 14.41; O128 5.48 11.48 15.37; O130 1.95 11.95 15.72; H134 4.40 10.48 18.86; Sn138 2.35 10.89 17.33; C139 1.15 11.33 19.05; C143 5.14 8.98 17.74; N144 4.04 9.60 18.49; C145 3.63 8.77 19.63; H146 5.60 9.71 17.08; H147 4.78 8.16 17.11; H148 5.91 8.60 18.42; H149 2.77 9.20 20.13; H150 3.37 7.77 19.28; H151 4.45 8.67 20.35; N153 1.48 9.11 16.44; O161 4.05 12.05 17.62; H162 5.28 11.63 16.31; H163 3.83 12.95 17.35"}, "notes_on_the_results": {"doubts": ["In the adsorbed complex, from which the barrier counts, the gas is bonded to In110 and not to the reacting site. It binds there by 0.93 eV in r²SCAN+rVV10, so much of that value may be its release, and not the reaction's own barrier."]}, "run_times": ["search for the lowest product with the learned potential PET-MAD and D3(BJ), 2 runs (163 to 170 atoms): 636 to 661 s each on 16 vCPUs (AMD EPYC, Intel Xeon).", "first guesses at the step's saddles with the learned potential PET-MAD and D3(BJ), 2 runs (163 to 170 atoms): 735 to 870 s each on 16 vCPUs (AMD EPYC).", "relaxations with a learned potential, and not DFT, 3 runs (153 to 163 atoms): 46 to 66 s each on one shared H100.", "checks of the proposed structures with the learned potential PET-MAD and D3(BJ), 3 runs (163 to 170 atoms): 63 to 269 s each on 8 vCPUs (AMD EPYC, Intel Xeon).", "r²SCAN+rVV10 relaxation in our DFT code, with the learned potential PET-MAD choosing the steps, 13 runs (138 to 163 atoms): 72 to 788 s each on 16 vCPUs (AMD EPYC, Intel Xeon).", "r²SCAN+rVV10 single point in our DFT code, with a search for lower electronic states, 18 runs (138 to 163 atoms): 74 to 639 s each on 16 vCPUs (AMD EPYC, AMD EPYC 9755, Intel Xeon, Intel Xeon Platinum 8488C).", "r²SCAN+rVV10 relaxation of a molecule in our DFT code, with the learned potential PET-MAD choosing the steps (32 atoms): 41 s on 16 vCPUs (Intel Xeon).", "r²SCAN+rVV10 single point of a molecule in our DFT code, with a search for lower electronic states (32 atoms): 67 s on 16 vCPUs (Intel Xeon).", "search for the step's paths with the learned potential PET-MAD and D3(BJ) (163 atoms): 5,941 s on 16 vCPUs (AMD EPYC).", "searches for saddles and their ends with a learned potential, and not DFT, 3 runs (163 atoms): 8 to 374 s each on one shared H100.", "turning groups about their bonds, with no energies: 3 s on 4 vCPUs (Intel Xeon).", "r²SCAN+rVV10 relaxation of a molecule in our DFT code, with the learned potential PET-MAD choosing the steps, 3 runs (3 to 10 atoms): 12 to 53 s each on 8 vCPUs (AMD EPYC, Intel Xeon).", "r²SCAN+rVV10 single point of a molecule in our DFT code, with a search for lower electronic states, 3 runs (3 to 10 atoms): 15 to 25 s each on 8 vCPUs (AMD EPYC).", "r²SCAN+rVV10 search for saddles and their ends in our DFT code, with the learned potential PET-MAD choosing the steps (163 atoms): 4,139 s on 16 vCPUs (Intel Xeon).", "rev-vdW-DF2 single point of a molecule in our DFT code, with a search for lower electronic states, 2 runs (3 to 10 atoms): 11 to 20 s each on 8 vCPUs (AMD EPYC).", "RPBE single point of a molecule in our DFT code, with a search for lower electronic states, 2 runs (3 to 10 atoms): 6 to 13 s each on 8 vCPUs (AMD EPYC).", "HSE06-D3(BJ) single point of a molecule in our DFT code, with a search for lower electronic states, 2 runs (3 to 10 atoms): 12 to 24 s each on 8 vCPUs (AMD EPYC).", "ωB97M-V single point of a molecule in our DFT code, with a search for lower electronic states, 2 runs (3 to 10 atoms): 34 to 57 s each on 8 vCPUs (AMD EPYC).", "rev-vdW-DF2 single point in our DFT code, with a search for lower electronic states (160 atoms): 279 s on 16 vCPUs (Intel Xeon).", "RPBE single point in our DFT code, with a search for lower electronic states (160 atoms): 60 s on 16 vCPUs (AMD EPYC).", "HSE06-D3(BJ) single point in our DFT code, with a search for lower electronic states (160 atoms): 21 s on one H100.", "ωB97M-V single point in our DFT code, with a search for lower electronic states (160 atoms): 43 s on one H100.", "rev-vdW-DF2 single points on 5 structures in our DFT code, with a search for lower electronic states (163 atoms): 334 s on 16 vCPUs (AMD EPYC).", "RPBE single points on 5 structures in our DFT code, with a search for lower electronic states (163 atoms): 312 s on 16 vCPUs (AMD EPYC).", "HSE06-D3(BJ) single points on 5 structures in our DFT code, with a search for lower electronic states (163 atoms): 91 s on one H100.", "ωB97M-V single points on 5 structures in our DFT code, with a search for lower electronic states (163 atoms): 199 s on one H100.", "r²SCAN+rVV10 force constants by finite differences in our DFT code, 6 runs (153 to 163 atoms): 933 to 2,713 s each on 16 vCPUs (AMD EPYC, Intel Xeon).", "r²SCAN+rVV10 force constants by finite differences in our DFT code, 2 runs (3 to 10 atoms): 35 to 73 s each on 8 vCPUs (AMD EPYC)."]}